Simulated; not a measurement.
{"material": "amorphous Zr₅₃Hf₃₂Si₁₅ oxynitride with 38% N", "nominal_atomic_percent": {"Hf": 11.94, "N": 23.82, "O": 38.87, "Si": 5.6, "Zr": 19.77}, "how_its_cells_were_made": "The learned potential PET-MAD-S 1.6 cooled 6 melts of about 101 atoms (starting temperature 4200 to 4500 K) at 91 to 99 K/ps, with its pressure corrected to DFT's, to 45% of their starting temperature, and then to 300 K in a few ps. VASP, in r²SCAN+rVV10 without spin, then relaxed each glass's atoms and volume at 0 K. Springs kept the hot anions from pairing. So fast a quench leaves more disorder than a real glass has, and the composition may really crystallise or unmix.", "cell": "Number 1 of 6. One cell's values scatter about the glass's.", "atoms_in_the_cell": {"Hf": 12, "N": 24, "O": 40, "Si": 6, "Zr": 20}, "structure": {"method": "A learned potential's quench, last relaxed in r²SCAN+rVV10 by our DFT code.", "cubic_cell_side_angstrom": 10.955, "positions_angstrom": {"Hf": [[3.74, 0.73, 0.17], [9.8, 4.39, 0.49], [3.26, 3.49, 8.35], [9.38, 10.36, 7.23], [8.87, 2.6, 5.76], [4.54, 8.85, 5.53], [1.19, 10.04, 1.51], [2.88, 1.13, 3.73], [5.28, 3.17, 6.03], [4.57, 3.79, 2.94], [6.62, 9.05, 1.39], [7.91, 2.56, 8.69]], "N": [[6.64, 3.47, 4.05], [1.23, 7.15, 6.08], [7.52, 6.7, 2.68], [7.17, 10.62, 10.86], [3.74, 5.91, 2.75], [10.59, 8.97, 0.76], [5.51, 8.8, 3.66], [4.59, 10.94, 9.39], [2.1, 5.24, 7.87], [4.82, 1.68, 4.25], [10.87, 3.2, 1.68], [3.62, 2.73, 10.18], [5.22, 7.35, 0.93], [9.79, 4.12, 4.69], [3.88, 6.99, 6.45], [8.03, 7.97, 0.24], [4.05, 1.96, 7.17], [5.17, 4.65, 0.83], [2.91, 8.32, 4.38], [10.38, 6.17, 1.42], [5.56, 8.07, 8.97], [8.11, 9.34, 2.83], [10.07, 0.99, 6.13], [5.25, 1.99, 1.26]], "O": [[9.54, 3.19, 7.66], [2.2, 10.78, 5.18], [4.91, 4.53, 7.63], [4.16, 4.44, 4.92], [1.53, 2.27, 4.97], [1.12, 5.29, 4.24], [7.13, 3.1, 6.85], [1.82, 0.24, 10.8], [2.5, 8.02, 8.49], [9.84, 1.72, 3.5], [1.72, 8.08, 2.04], [0.27, 5.07, 10.12], [9.56, 0.6, 1.14], [10.82, 9.89, 3.39], [4.61, 9.7, 0.72], [10.37, 10.67, 9.11], [8.29, 6.24, 5.14], [1.04, 0.99, 2.36], [7.28, 0.98, 2.67], [8.61, 9.5, 5.54], [3.1, 10.56, 2.41], [10.32, 7.62, 4.22], [3.0, 6.37, 0.0], [7.8, 0.62, 8.13], [8.36, 5.4, 10.18], [1.37, 2.64, 7.92], [7.55, 6.19, 7.78], [10.14, 5.92, 7.52], [2.07, 8.86, 10.73], [7.52, 1.13, 5.05], [4.93, 10.32, 6.95], [6.26, 7.94, 6.13], [6.39, 2.85, 10.04], [10.78, 7.89, 9.43], [2.39, 10.92, 7.91], [8.34, 9.0, 8.59], [8.01, 4.26, 1.58], [0.36, 9.71, 6.9], [2.76, 3.02, 2.84], [8.9, 2.59, 10.45]], "Si": [[6.48, 1.73, 3.89], [5.04, 3.16, 0.01], [10.52, 1.6, 1.99], [4.17, 5.99, 1.12], [2.37, 6.85, 7.33], [3.98, 0.41, 7.84]], "Zr": [[4.01, 8.24, 10.25], [7.42, 8.02, 4.43], [6.35, 9.99, 8.78], [8.1, 4.87, 3.57], [9.67, 7.93, 2.24], [2.91, 6.15, 4.67], [1.14, 1.06, 6.54], [3.79, 8.47, 2.53], [9.14, 9.77, 10.55], [7.38, 1.56, 0.71], [8.98, 10.81, 3.92], [1.18, 9.65, 9.08], [0.27, 4.38, 8.29], [1.0, 8.92, 4.98], [7.1, 6.07, 0.78], [10.4, 6.06, 5.47], [0.85, 7.05, 0.19], [0.64, 3.5, 3.6], [5.66, 6.56, 7.55], [8.89, 6.93, 8.96]]}}, "density": {"method": "The volume that VASP's r²SCAN+rVV10 gave after the learned potential's quench.", "known_error": "It was 4% from the measured density (root mean square) in 45 oxide glasses and dense films.", "g_per_cm3": 6.45}, "thermal_conductivity": {"method": "Calculated by the harmonic theory of Allen and Feldman, in r²SCAN+rVV10 without spin, by our plane-wave PAW DFT code. That relaxed the cell's atoms again at its volume, to 0.003 eV/Å, and found its force constants by perturbation theory, at 500 eV and Γ. They were interpolated to 4×4×4 wavevectors, with the long-ranged forces of the Born charges. A mode's diffusivity sums its couplings to the others by the heat flux, and we gave that sum's delta function a Gaussian's standard deviation of 1.2 meV, which is four spacings of the lower half of the modes. The modes have Bose–Einstein statistics, and the structure is frozen at every temperature. Anharmonicity, the long free paths of sound waves, any electrons' heat and a film's interfaces are left out.", "known_error": "It usually reads low, and it failed its check on films. For about 55 bulk oxide glasses at room temperature, it gave a median 0.8 of the measured value, and 0.65 to 1.1 for eight in ten. About a quarter of those were measured as diffusivities, which we multiplied by our own heat capacities. For 19 oxide and nitride films the median was 0.8 too, but that range was 0.5 to 1.6, and it predicted the changes between one laboratory's films no better than assuming none. In–Zn and In–Ga–Zn oxides read 0.45 to 0.75, and no oxide of Hf or Zr could be checked. Other temperatures are nearly unchecked, and the cold values can be much lower still, as Si₃N₄'s was at 100 K.", "at_300_k_w_per_m_k": 0.83, "along_x_y_and_z_at_300_k_w_per_m_k": [0.843, 0.837, 0.81], "by_temperature_w_per_m_k": {"100 K": 0.4, "150 K": 0.56, "200 K": 0.68, "250 K": 0.767, "300 K": 0.83, "400 K": 0.91, "500 K": 0.955, "600 K": 0.982}}, "dielectric_response": {"method": "Perturbation theory in r²SCAN+rVV10 by our DFT code, on a shifted 2×2×2 mesh, with the ions' part from the harmonic modes at Γ. One soft mode can dominate that part in a cell.", "known_error": "These weren't themselves checked against measurements. In 356 oxide cells both constants were a median 2% above those of a method in VASP, whose static constant erred by about 25% against measured oxides. That one was 1.6 to 1.8 times too high for five of nine films with much La or Zr, and only 0.4 to 0.6 of the four highest measured constants, those of Nb₂O₅, SrTa₂O₆, LaLuO₃ and a bismuth borate.", "electronic_dielectric_constant": 5.33, "static_dielectric_constant": 20.9, "mean_born_charges_e": {"Hf": 4.84, "N": -3.07, "O": -2.59, "Si": 3.41, "Zr": 4.93}}, "run_times": ["r²SCAN+rVV10 relaxation, perturbation theory with a field and Allen–Feldman sums in our DFT code (102 atoms): 754 s on 16 vCPUs (AMD EPYC)."]}